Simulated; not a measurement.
{"formula": "AgMg2InS4", "space_group": "Cm", "property": "piezoelectric response", "method": {"name": "r²SCAN, from the Berry phases and stresses of strained cells, the Born charges and the vibrations at Γ, at 0 K", "program": "dft", "known_error": "In our tests of r²SCAN on three crystals like wurtzite, d₃₃ was 2 to 20% from the measured one, and a soft crystal's coefficients, or those whose electrons' and atoms' parts largely cancel, can be much further off."}, "notes": ["The coefficients are the independent ones of one domain, in Voigt's notation, with x along a and y in the plane of a and b. e is for a held strain, and d for a free crystal. Both change sign in the inverted crystal.", "The remaining notes are on the crystal's structure and ground state.", "r²SCAN puts Cu's and Ag's filled d levels too high, so such a compound's gap is typically 0.6 to 1.1 eV too narrow, and can close."], "values": {"largest_longitudinal_e_C_per_m2": 0.74, "largest_longitudinal_d_pC_per_N": 14.5, "largest_shear_d_pC_per_N": 19.7, "size_of_hydrostatic_d_pC_per_N": 3.0, "largest_longitudinal_g_mV_m_per_N": 156, "largest_thickness_coupling_k2_percent": 7.5, "largest_shear_thickness_coupling_k2_percent": 8.6, "largest_clamped_film_e31f_C_per_m2": 0.51, "largest_harvesting_figure_GPa": 3.0, "e_C_per_m2": {"e11": 0.37, "e12": -0.11, "e13": 0.09, "e15": 0.38, "e24": -0.11, "e26": -0.11, "e31": 0.43, "e32": -0.02, "e33": -0.05, "e35": 0.09}, "d_pC_per_N": {"d11": 5.6, "d12": -4.2, "d13": 0.5, "d15": 19.5, "d24": -6.9, "d26": -7.3, "d31": 8.7, "d32": -2.3, "d33": -4.1, "d35": 3.1}, "elastic_constants_GPa": {"C11": 78.8, "C12": 42.0, "C13": 41.9, "C22": 84.6, "C23": 45.8, "C33": 77.6, "C44": 16.0, "C55": 18.0, "C66": 15.3, "C15": 4.3, "C25": -0.9, "C35": 0.5, "C46": 0.0}}, "structure": {"cell": {"a": 14.794, "b": 4.067, "c": 7.064, "beta": 117.36}, "sites": [["Ag", "2a", 0, 0, 0], ["Mg", "2a", 0.2298, 0, 0.5718], ["Mg", "2a", 0.7373, 0, 0.086], ["In", "2a", 0.4774, 0, 0.513], ["S", "2a", 0.1899, 0, 0.1998], ["S", "2a", 0.4143, 0, 0.7735], ["S", "2a", 0.6698, 0, 0.6888], ["S", "2a", 0.9283, 0, 0.2777]], "relaxed_in": "r²SCAN", "starting_structure": "a calculated one, made by putting other elements into a structure from the Materials Project or the Crystallography Open Database and relaxing it with the learned potential PET-OMat"}, "ground_state": {"method": "r²SCAN", "program": "dft", "energy_above_hull_meV_per_atom": 37, "magnetic_order": "none"}, "notes_on_the_results": {"notes": ["The longitudinal e is largest in size along (x, y, z) = (0.87, 0.00, 0.49), at +0.74 C/m². Of that, −0.46 comes from the electrons with the atoms held, and +1.20 from the atoms' shifts.", "A plate's most nearly longitudinal thickness vibration has a coupling k² of up to 7.5%, with the plate's normal along (x, y, z) = (0.87, 0.00, 0.49). Along it, the static permittivity with the cell held is 9.1, and the stiffness against stretching is 84 GPa. A shear thickness vibration's k² is up to 8.6%, with the normal along (x, y, z) = (−0.99, 0.00, 0.10). Its motion is along (x, y, z) = (0.01, 0.00, 1.00), with an e of 0.36 C/m² in size and a stiffness at zero field of 18.5 GPa. The static permittivity along that normal is 8.4.", "In a film that its substrate holds in the plane, the transverse coefficient e₃₁,f, which is the charge on its faces for a stretch in the plane, is up to 0.51 C/m² in size, with the film's normal along (x, y, z) = (0.89, 0.00, 0.46). With that normal, e₃₁,f is −0.51 C/m² for a stretch along (x, y, z) = (−0.46, 0.00, 0.89), against −0.48 for one across that. Of the −0.51, +0.47 comes from the electrons with the atoms held, and −0.98 from the atoms' shifts, to which the vibration at 283 cm⁻¹ (70% S and 25% Mg, by kinetic energy) gives −0.51. The harvesting figure e₃₁,f²/ε is up to 3.0 GPa, with the normal along (x, y, z) = (0.89, 0.00, 0.46), where the film's relative permittivity is 9.8.", "In size, the largest longitudinal d is 14.5 pC/N, along (x, y, z) = (0.87, 0.00, 0.49). The largest voltage coefficient g of a plate with electrodes on its faces, which is d over the free crystal's permittivity, both along its normal, is 156 mV m/N, along (x, y, z) = (0.87, 0.00, 0.49). The largest shear coefficient of any cut is 19.7 pC/N in size, with the field along (x, y, z) = (−1.00, 0.00, 0.05), and the shear in a plane that contains the field. The hydrostatic coefficient, which is the polarisation that an equal pressure on all sides gives, is 3.0 pC/N in size."]}, "run_times": {"this_property": ["r²SCAN DFPT Γ-point phonons, permittivity and Born charges with their ground state (8 atoms, 135 k-points, 525-point k-mesh for the density and further k-points of its own for the field's response): 87 s on 16 vCPUs (AMD EPYC).", "r²SCAN single point with Berry-phase polarisation, 5 runs (8 atoms, 320 k-points): 36 to 40 s each on 4 vCPUs (AMD EPYC), summing to 3.2 min.", "r²SCAN single point with Berry-phase polarisation, 4 runs (8 atoms, 320 k-points): 15 to 20 s each on 16 vCPUs (AMD EPYC), summing to 68 s.", "Together these used 54 vCPU-minutes."]}}